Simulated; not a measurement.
{"formula": "Cr2GeC", "space_group": "P6_3/mmc", "property": "the elastic constants, and the bulk, shear and Young's moduli", "method": {"name": "small strains, starting from the crystal as relaxed in MS2", "program": "VASP 6.6.1", "run_in": "MS2", "as_run": ["VASP strained the relaxed crystal, in MS2."], "in_general": "The cell is strained slightly along each independent direction, its atoms are relaxed, and the elastic constants are read from the stresses, in the ground state's own method and magnetic order. The moduli are Hill's means for a dense polycrystal at 0 K. They say how a perfect crystal gives at first, and nothing of when it yields or breaks. Our DFT code, VASP or ABINIT gives the forces and stresses, and our own scripts fit the constants to them. Outside our DFT code they also relax the atoms, and they correct VASP's stress for its cutoff.", "caveats": ["In our tests on magnetic metals, MS2's runs in VASP on one structure settled in states up to 0.17 eV per atom apart."]}, "notes": ["VASP strained the relaxed crystal, in MS2."], "structure": {"cell": {"a": 2.969, "c": 11.962}, "sites": [["Cr", "4f", "1/3", "2/3", 0.5868], ["Ge", "2c", "1/3", "2/3", 0.25], ["C", "2a", 0, 0, 0]], "relaxed_in": "MS2", "starting_structure": "a calculated one from the Materials Project"}, "values": {"bulk_modulus_in_GPa": 168, "shear_modulus_in_GPa": 96, "Young's_modulus_in_GPa": 241}, "notes_on_the_results": {"notes": ["Elastic constants in GPa (atoms relaxed under strains of about 2%, x along a and y in the plane of a and b): C₁₁ = 275, C₁₂ = 115, C₁₃ = 108, C₃₃ = 300, C₄₄ = 115.", "A polycrystal, by Hill's mean: bulk modulus 168 GPa, shear modulus 95.5 GPa, Young's modulus 241 GPa, Poisson's ratio 0.26."], "on_the_method": {"caveats": ["Its ground state is ferrimagnetic by opposed spins, unequal in size or number, on sites that are all alike in the starting structure."]}}, "run_times": {"this_calculation": ["The learned potential PET-OMat, finite-difference Hessian to precondition DFT's relaxation, 5 runs (8 atoms): 10 to 12 s each on 4 vCPUs (AMD EPYC), summing to 54 s.", "VASP, MS2 relaxation in a fixed cell for the elastic constants, 5 runs (8 atoms, 3,174 k-points, spin-polarised): from 17 min (3 steps) to 3.4 h (6 steps) on 32 vCPUs, summing to 7.1 h.", "Together these used 228 vCPU-hours."]}}